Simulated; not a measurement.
{"property": "capture of carriers at a defect's level", "host": "monoclinic HfO₂", "formula": "HfO2", "space_group": "P2_1/c", "defect": "Si on a site of Hf next to Zr on a site of Hf", "symbol": "Si_Hf–Zr_Hf", "level": "(0/-1)", "series": ["Capture at the levels of Si_Hf–Zr_Hf in monoclinic HfO₂", "Capture at the (0/-1) level of Si_Hf in monoclinic HfO₂, alone and with a neighbouring defect", "Capture at the (0/-1) level of Zr_Hf in monoclinic HfO₂, alone and with a neighbouring defect"], "method": "Every value is calculated by DFT, and not measured, in our plane-wave PAW DFT code. Each is under its method's name: the screened hybrid HSE06; DD-r²SCAN, which is r²SCAN with a share of 1/ε∞ = 0.22 of unscreened exact exchange; the middle-range hybrid HISS; or plain r²SCAN, whose gap is too narrow. The cell has 144 sites, on r²SCAN's lattice, with one mean-value k-point and smooth cutoffs centred on 510 eV (HSE06 and HISS) and 540 eV (DD-r²SCAN and r²SCAN). Each charge's start came from a search of many sites, shapes and spins in r²SCAN and HSE06, on an earlier build. HSE06 relaxed those starts. To find two states that a downhill path joins, one charge's structure is then given the other charge and relaxed. Each method relaxed both states at those spins, and followed each along the line through the minima, with closed shells kept unpolarised. Lower electronic states were searched for at both minima's structures, and not at the other points. The points take a looser SCF tolerance than the default, which moved a test's energy by under 0.2 meV. Where the carrier leaves its orbital on the defect, the difference of the two curves is extended as a straight line. Levels have Kumagai and Oba's correction (Phys. Rev. B 89, 195205), and count from that method's own band edges. The ions beyond the cell are added, as a second vibration that a point charge displaces, to the relaxation energies, Huang–Rhys factors, light, barriers and cross-sections. Cross-sections follow Alkauskas, Yan and Van de Walle (Phys. Rev. B 90, 075202), on each method's anharmonic curves. All take HSE06's electron–phonon coupling with the bands within 26 meV of the edge, uncorrected for the cell's charge, and a point charge's Sommerfeld factor at HSE06's harmonic mean mass. That analysis is by our own code. There is no spin–orbit coupling, dispersion term, vibrational entropy or narrowing of the gap by vibrations.", "lab_check": {"result": "This kind missed most of the marks that were set before it was compared with measurements. Only its levels passed. The figures are HSE06's, mostly for Si, Ge and GaN, and no gate oxide or silicon nitride was checked.", "levels": "Passed in HSE06 and DD-r²SCAN, and missed in the other two. 55 of 57 were found, and missed by 0.13 eV on average (10% of the gap), and by up to 0.67. DD-r²SCAN's missed by 0.13, HISS's by 0.18 and r²SCAN's by 0.28. Differences within a host missed by 0.14 eV, which is 90% of their mean size, though those over 0.2 eV had the right sign in 93% of pairs. The only three in oxides (Ga₂O₃ and ZnO) were all about 0.4 eV too shallow (34 to 71% of their depth). HSE06's gaps of GaN and AlN are 8% too narrow, and the other hybrids' 5 to 16% too wide. Oxides' gaps may be further off.", "relaxation_energies": "Missed. 20 were too large by 0.17 eV on average (53% of the measured mean), as an offset and not a factor, and the other hybrids' were larger still. In GaN about 0.07 eV of that comes from how the measured ones are defined. Changes within a host were good to 28%, and those over 0.1 eV had the right sign in 96% of pairs. Ten phonon energies were 37% too low, largely as they leave out the ions beyond the cell.", "light": "Missed. All 16 energies were too low, by 0.45 eV on average (17%; DD-r²SCAN's missed by 12% and HISS's by 11%) and by up to 1.3 in ZnO, though changes over 0.2 eV within a host all had the right sign. Ten widths in GaN were within 11% on average, but their order was unreliable.", "cross_sections": "Missed badly. 30 of 44 got a value. The 16 that release under three times their relaxation energy were off by a median factor of 10, and by up to 10⁵. The other 14 were off by a median factor of about 6,000, and by up to 10¹⁰ or more, nearly all too low, as were all 7 at attractive centres.", "barriers": "Missed. The cross-sections' own had a value for only 11, which missed by 0.02 eV on average, or as much as their size. Of the 16 classical barriers on the curves, 8 were under 0.1 eV, and the rest were 0.12 to 2.3 eV. So a high barrier or a small cross-section here doesn't show that the real capture is slow."}, "known_error": "A random sample, of 69 levels of 25 defects, was repeated in HSE06 in a cell about twice as large, at one k-point. In gaps over 2 eV the levels moved by 0.3% of the gap on average, the relaxation energies by 1.5% of their mean and the barriers by 5% of theirs. In narrower gaps those were 1.3%, 7% and 27%, the last mostly in a few cases. Cross-sections typically moved under twofold, but at worst by over 10⁵ (in Ge). By the later, fuller set of those repeats, about one in nine distances between the minima, and one in seven Huang–Rhys factors, moved by 10% or more. Searching 26 crossings in all coordinates changed their barriers by about 20% of their mean, and lowered 5 by over 0.1 eV. In a small cell, VASP's HSE06 repeated 172 sums of the two relaxation energies to 0.3% of their mean in the wider gaps, and to 0.5% in the narrower. In one more it ended in another electronic state, and was 55% higher. A barrier that rests on an extended curve is rough. Searching 61 defects again, with three times the random moves, found a lower state at 7 of their 183 stable charges (4%).", "definitions": "Q is the mass-weighted distance along the straight line from the higher charge's minimum (x = 0) to the lower's (x = 1). A charge's relaxation energy is its energy at the other's structure above its own minimum. Its phonon energy is from the cell's curvature along Q about that minimum, and its Huang–Rhys factor counts the phonons in its relaxation. A barrier on the curves is the least classical energy at which the two states meet, with the carrier at its band's edge. Tunnelling or a crossing off the line can make a real activation energy far lower, and a repulsive centre's field adds to it. Marcus's is (released − λ)²/4λ, for the mean relaxation energy λ, where the two are within twofold. A capture is inverted if it releases more than the final charge's relaxation energy. Light's energies are vertical ones, between the level and that band's edge. They're given where they lie in the gap and both charges keep the carrier on the defect, and don't show that it glows. A width is at half height, for a Gaussian. It takes one vibration along the line for all those in the cell, and so is narrower than they would give wherever soft and stiff ones both take part. A cross-section is for direct capture by many phonons alone, into one final structure, and is the coefficient over √(3kT/m), with the density-of-states mass. It leaves out capture through excited or hydrogen-like states, other vibrations, Auger capture and light, so a real one can be far larger. The carrier is taken to be in its band, though many oxides trap holes by themselves. A host's atom between the sites, with an empty site beside it, has sometimes just swung aside by about 1 Å, with its bonds whole. A small v is a vacancy.", "notes_with_values_in_HSE06_unless_they_name_another_method": ["In this host HSE06 traps a hole with no defect, about 0.11 eV from its band's edge. So a defect binds one only by as much as its level is deeper than that.", "Some of these results are doubtful; see the notes after them."], "band_gap_eV": {"HSE06": 5.72, "DD-r²SCAN": 6.58, "HISS": 6.58, "r²SCAN": 4.59}, "level_above_valence_band_eV": {"HSE06": 4.69, "DD-r²SCAN": 5.02, "HISS": 5.26, "r²SCAN": 3.85}, "distance_between_the_minima_u½Å": {"HSE06": 6.3, "DD-r²SCAN": 6.5, "HISS": 6.47, "r²SCAN": 6.17}, "longest_move_of_an_atom_Å": {"HSE06": 0.7, "DD-r²SCAN": 0.73, "HISS": 0.74, "r²SCAN": 0.68}, "part_of_each_relaxation_energy_from_ions_beyond_the_cell_eV": 0.28, "states": [{"charge": 0, "net_spin_μB": 0, "structure_in_HSE06": "One Zr lies on a 7-fold site of Hf, with 7 O at 2.04 to 2.35 Å. One Si lies on a 7-fold site of Hf, with 5 O at 1.73 to 1.88 Å. Those two atoms are 3.26 Å apart.", "relaxation_energy_eV": {"HSE06": 2.11, "DD-r²SCAN": 2.16, "HISS": 2.26, "r²SCAN": 1.96}, "phonon_energy_meV": {"HSE06": 41, "DD-r²SCAN": 42, "HISS": 44, "r²SCAN": 40}, "Huang_Rhys_factor": {"HSE06": 48.0, "DD-r²SCAN": 48.0, "HISS": 49.0, "r²SCAN": 45.0}}, {"charge": -1, "net_spin_μB": 1, "structure_in_HSE06": "One Zr lies on a 7-fold site of Hf, with 7 O at 2.09 to 2.21 Å. One Si lies 0.61 Å from a 7-fold site of Hf, with 3 O at 1.67 to 1.69 Å. Those two atoms are 3.32 Å apart.", "relaxation_is_a_rough_one_from_an_extended_curve_in": "HSE06, DD-r²SCAN, HISS and r²SCAN", "relaxation_energy_eV": {"HSE06": 2.44, "DD-r²SCAN": 2.79, "HISS": 2.98, "r²SCAN": 2.15}, "phonon_energy_meV": {"HSE06": 30, "DD-r²SCAN": 31, "HISS": 32, "r²SCAN": 29}, "Huang_Rhys_factor": {"HSE06": 75.0, "DD-r²SCAN": 84.0, "HISS": 88.0, "r²SCAN": 67.0}}], "electron_capture": {"reaction": "Si_Hf–Zr_Hf(0) + e⁻ → Si_Hf–Zr_Hf(-1)", "centre": "neutral", "energy_released_eV": {"HSE06": 1.03, "DD-r²SCAN": 1.56, "HISS": 1.31, "r²SCAN": 0.73}, "barrier_rests_on_an_extended_curve_in": "HSE06, DD-r²SCAN, HISS and r²SCAN", "barrier_on_the_curves_eV": {"DD-r²SCAN": "0.2 to 0.3, by where the extension begins"}, "Marcus's_barrier_eV": {"HSE06": 0.17, "DD-r²SCAN": 0.09, "HISS": 0.16, "r²SCAN": 0.21}, "absorbed_light_that_frees_the_carrier_eV": {"HSE06": 3.14, "DD-r²SCAN": 3.72, "HISS": 3.57, "r²SCAN": 2.69}, "direct_multiphonon_cross_section_at_300_K_cm²": {"HSE06": 5.4e-20, "HISS": 7.8e-21, "r²SCAN": 1.1e-20}, "its_range_among_the_hybrids_in_decades": 0.8, "in_HSE06": {"coupling_eV_per_u½Å": 0.027, "coupling_taken_at": "Si_Hf–Zr_Hf(-1)", "Sommerfeld_factor_at_300_K": 1.0, "coefficient_at_300_K_cm³_per_s": 5e-13, "cross_section_cm²": {"150 K": 2.7e-24, "450 K": 2.7e-18}, "its_activation_energy_near_300_K_eV": 0.29}}, "hole_capture": {"reaction": "Si_Hf–Zr_Hf(-1) + h⁺ → Si_Hf–Zr_Hf(0)", "centre": "attractive", "energy_released_eV": {"HSE06": 4.69, "DD-r²SCAN": 5.02, "HISS": 5.26, "r²SCAN": 3.85}, "barrier_on_the_curves_eV": {"HSE06": "not found, as the level stops moving", "DD-r²SCAN": "not found, as the level stops moving", "HISS": "not found, as the level stops moving"}, "Marcus's_barrier_eV": {"HSE06": 0.64, "DD-r²SCAN": 0.66, "HISS": 0.67, "r²SCAN": 0.39}, "emitted_light_eV": {"HSE06": 2.58, "DD-r²SCAN": 2.86, "HISS": 3.0, "r²SCAN": 1.9}, "its_width_at_0_K_eV": {"HSE06": 0.43, "DD-r²SCAN": 0.42, "HISS": 0.43, "r²SCAN": 0.42}, "doubts_on_the_cross_section": "An attractive centre often captures much faster through its hydrogen-like states.", "direct_multiphonon_cross_section_at_300_K_cm²": {"r²SCAN": "under 1e-24"}, "in_HSE06": {"coupling_eV_per_u½Å": 0.011, "coupling_taken_at": "Si_Hf–Zr_Hf(-1)", "Sommerfeld_factor_at_300_K": 15.0}}, "agreement_between_methods": {"the_level_lies": {"in the gap's upper half": "HSE06, DD-r²SCAN, HISS and r²SCAN"}, "the_electron's_capture_is": {"not inverted": "HSE06, DD-r²SCAN, HISS and r²SCAN"}, "the_hole's_capture_is": {"inverted": "HSE06, DD-r²SCAN, HISS and r²SCAN"}, "range_of_λ_among_the_hybrids_as_percent_of_its_mean": 14}, "atoms_in_HSE06": {"orbital_that_takes_the_carrier": "By Löwdin's projections at x = 0.5 and one k-point, which can make like atoms differ, it has 47% on Si1 (mostly s), 7% on O4 (mostly p) and 6% on Zr1 (mostly d), and 4% on the half of the atoms that is furthest from the defect.", "bonds_and_near_distances_that_change_most_Å_from_0_to_-1": ["O4–Si1 1.818 → 2.748", "O5–Si1 1.884 → 2.663", "Hf3–O4 2.765 → 2.092", "Hf1–O5 2.398 → 2.149", "O5–Zr1 2.351 → 2.133", "Hf2–O4 2.321 → 2.132"], "columns": "atom | place at x = 0, in Å from the defect's middle | move to x = 1, in Å | moments at x = 0 and 1, in μB | Bader charges likewise", "nearest_atoms": ["Zr1 | 0.30 1.05 -1.21 | 0.10 0.04 -0.07 | 0.00 0.01 | 2.73 2.73", "Si1 | -0.30 -1.05 1.21 | -0.35 0.14 -0.05 | 0.00 0.56 | 3.26 2.51", "O1 | -1.10 0.23 2.03 | -0.18 0.13 -0.01 | 0.00 0.06 | -1.53 -1.55", "O2 | -1.68 -2.13 1.05 | -0.19 0.07 0.04 | 0.00 0.06 | -1.49 -1.53", "O3 | -0.83 -0.49 -0.43 | -0.06 0.10 -0.01 | 0.00 0.05 | -1.46 -1.53", "O4 | 0.53 -2.10 2.44 | 0.10 -0.54 0.43 | 0.00 0.04 | -1.52 -1.36", "O5 | 1.23 -0.13 0.60 | 0.37 0.28 -0.39 | 0.00 0.03 | -1.49 -1.37", "O6 | -1.39 2.15 -1.55 | 0.02 0.01 -0.01 | 0.00 0.00 | -1.35 -1.36", "O7 | 1.02 2.50 0.14 | -0.05 0.10 -0.01 | 0.00 0.00 | -1.40 -1.40", "O8 | 1.88 -0.02 -2.16 | 0.04 -0.03 -0.16 | 0.00 0.00 | -1.41 -1.40", "O9 | -0.44 0.37 -3.10 | 0.01 -0.01 -0.01 | 0.00 0.00 | -1.36 -1.36", "O10 | 1.42 2.64 -2.47 | 0.01 -0.01 -0.01 | 0.00 0.00 | -1.41 -1.41", "O11 | 1.02 -2.70 0.03 | 0.07 -0.03 0.04 | 0.00 0.03 | -1.38 -1.36", "Hf1 | 2.53 -1.54 -0.83 | -0.01 0.04 0.02 | 0.00 0.01 | 2.76 2.77", "Hf2 | 1.69 -1.42 4.33 | -0.01 -0.09 0.01 | 0.00 0.01 | 2.77 2.76", "Hf3 | -0.58 -4.12 3.97 | 0.09 0.06 -0.03 | 0.00 0.01 | 2.74 2.77"]}, "curves_in_HSE06": {"columns": "x | Q in u½Å | the cell's energy in eV above its own minimum, of Si_Hf–Zr_Hf(0) | of Si_Hf–Zr_Hf(-1). Brackets mark a point that the curve leaves out, as one charge's electrons are changing their state there or before it, and a dash one that wasn't obtained.", "points": ["-0.41 | -2.59 | 2.670 | (3.794)", "-0.33 | -2.08 | 1.456 | (2.576)", "-0.24 | -1.50 | 0.630 | (1.745)", "-0.17 | -1.09 | 0.297 | (1.405)", "0.00 | 0.00 | 0.000 | (1.077)", "0.17 | 1.05 | 0.150 | (1.134)", "0.33 | 2.10 | 0.460 | (1.088)", "0.50 | 3.15 | 0.809 | 0.760", "0.67 | 4.20 | 1.148 | 0.384", "0.83 | 5.25 | 1.476 | 0.106", "1.00 | 6.30 | 1.830 | 0.000", "1.20 | 7.54 | 2.372 | 0.184", "1.35 | 8.49 | 2.981 | 0.634", "1.50 | 9.43 | 3.862 | 1.437", "1.64 | 10.35 | 5.084 | 2.640"]}, "host_crystal": {"primitive_cell_Å": ["5.1136 0.0000 -0.0068", "0.0000 5.1816 0.0000", "-0.8647 0.0000 5.2237"], "supercell_matrix": [[-1, 2, -1], [1, 2, 1], [2, -1, -1]], "nearest_image_Å": 12.4, "means_over_directions_in_r²SCAN": {"optical_permittivity": 4.55, "static_permittivity": 17.6, "mean_longitudinal_optical_phonon_meV": 83}, "masses_of_one_band_and_valley_in_HSE06": {"electron": {"density_of_states": 1.6, "harmonic_mean": 1.3}, "hole": {"density_of_states": 3.1, "harmonic_mean": 2.7}}}, "notes_on_the_results": {"notes_with_values_in_HSE06_unless_they_name_another_method": ["This Si_Hf–Zr_Hf(0) lies 0.05 eV above the lowest that was found at that charge. The level between the two charges' lowest states is at 4.75 eV from the valence band's edge.", "When the lowest Si_Hf–Zr_Hf(0) was given an electron, it relaxed to a state 0.67 eV above the lowest Si_Hf–Zr_Hf(-1).", "In HSE06, DD-r²SCAN and HISS the level stops moving along the line before it reaches the valence band. An excited state, which an extended curve may follow, or other motions could still take it there, so this doesn't show that holes are captured slowly.", "In HSE06, DD-r²SCAN and HISS the carrier changes its orbital on the defect between the minima. The curves keep to one orbital, so barriers beyond that change are less sure.", "In HSE06, DD-r²SCAN, HISS and r²SCAN an atom moves by over 0.6 Å, so one straight vibration describes the change only roughly.", "In r²SCAN the curves leave out one or more points at or between the minima, from where the energy or slope breaks from their trend, so barriers beyond that are less sure."]}, "run_times": ["HSE06 relaxation and search for lower electronic states in our DFT code, 4 runs (144 atoms): 28 to 64 s each on one H100.", "HSE06 in our DFT code: both charges' relaxations, the points of both curves, and the searches for lower electronic states (144 atoms): 258 s on one H100.", "HSE06 relaxation of the perfect supercell, and band edges in the primitive cell, in our DFT code (144 atoms): 19 s on one H200.", "HSE06 electron–phonon couplings with the band edges in our DFT code (144 atoms): 110 s on one H100.", "DD-r²SCAN in our DFT code: both charges' relaxations, the points of both curves, and the searches for lower electronic states (144 atoms): 329 s on one H100.", "DD-r²SCAN relaxation of the perfect supercell, and band edges in the primitive cell, in our DFT code (144 atoms): 17 s on one H200.", "HISS in our DFT code: both charges' relaxations, the points of both curves, and the searches for lower electronic states (144 atoms): 386 s on one H100.", "HISS relaxation of the perfect supercell, and band edges in the primitive cell, in our DFT code (144 atoms): 49 s on one H200.", "r²SCAN in our DFT code: both charges' relaxations, the points of both curves, and the searches for lower electronic states (144 atoms): 1,281 s on 32 vCPUs (Intel Xeon 6975P-C).", "r²SCAN relaxation of the perfect supercell, and band edges in the primitive cell, in our DFT code (144 atoms): 20 s on 32 vCPUs (AMD EPYC)."]}